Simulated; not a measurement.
{"formula": "Y2NiPd", "space_group": "Pmn2_1", "property": "relaxed structure and formation energy", "method": {"name": "r²SCAN", "program": "dft", "known_error": "On alloys and other crystals with few anions or none in our tests, it missed measured formation enthalpies by 0.05 eV per atom and volumes by 1.5% on average. Its competing phases and elements may have used any of our builds. Put on one zero, their energies agreed within 0.13 meV per atom in nine of ten, but about one magnetic run in fifty ended in another state."}, "notes": ["A learned potential took the relaxation's first steps, and DFT finished it. No distortion of lower symmetry was looked for, except any that an order of spins or orbitals brings, so the crystal may be unstable against one.", "The hull is built from a list of measured and predicted phases of these elements, in the same method. Most of those were relaxed by a learned potential and then loosely by DFT, which in a few left the potential's cell as it was.", "In our tests the cohesive energies of 22 transition metals missed by 0.4 eV per atom on average, and a compound carries its elements' errors in proportion.", "The states at the Fermi level are averaged over about 0.1 eV.", "A label such as Y1 counts that element's sites, in the structure's order.", "The formation energy is relative to hcp Y (ferromagnetic in r²SCAN, unlike the real metal; the moments lower that metal by about 40 meV per Y atom), ferromagnetic fcc Ni and fcc Pd (ferromagnetic in r²SCAN, unlike the real metal; the moments lower that metal by about 10 meV per Pd atom)."], "structure": {"cell": {"a": 4.348, "b": 7.082, "c": 5.512}, "sites": [["Y", "2a", 0, 0.0642, 0], ["Y", "2a", 0, 0.5728, 0.2255], ["Ni", "2a", 0, 0.2123, 0.5023], ["Pd", "2a", 0, 0.7099, 0.7261]], "relaxed_in": "r²SCAN", "before_relaxation": {"source": "a calculated one from the Open Quantum Materials Database", "space_group": "Pmn2_1", "cell": {"a": 4.416, "b": 7.06, "c": 5.527}, "sites": [["Y", "2a", 0, 0.0654, 0], ["Y", "2a", 0, 0.5709, 0.2191], ["Ni", "2a", 0, 0.2123, 0.5013], ["Pd", "2a", 0, 0.7112, 0.719]]}}, "values": {"formation_energy_eV_per_atom": -0.628, "energy_above_hull_meV_per_atom": 20, "cohesive_energy_eV_per_atom": 4.88, "band_gap_eV": 0.0, "states_at_fermi_level_per_eV_per_atom": 0.72, "unenhanced_sommerfeld_coefficient_mJ_per_K2_per_mol_of_atoms": 1.71, "density_g_per_cm3": 6.71, "volume_Å3_per_atom": 21.22, "magnetic_order": "none", "dimensions_of_bonding": 3, "is_polar": true, "nearest_neighbours_Å": {"Ni–Pd": 2.71, "Y–Pd": 2.92, "Y–Ni": 2.93}, "neighbours": {"Y1": "4 Ni (2 at 2.93, 1 at 2.94 and 1 at 2.96 Å), 3 Pd (1 at 2.93 and 2 at 2.97 Å) and 7 Y (4 at 3.63, 2 at 3.69 and 1 at 3.70 Å)", "Y2": "4 Pd (2 at 2.92 and 2 at 2.96 Å), 3 Ni (2 at 2.93 and 1 at 2.97 Å) and 7 Y (4 at 3.66, 2 at 3.69 and 1 at 3.70 Å)", "Ni": "2 Pd at 2.71 Å and 7 Y at 2.93 to 2.97 Å", "Pd": "2 Ni at 2.71 Å and 7 Y at 2.92 to 2.97 Å"}, "lowest_mixture_of_other_formulas": [{"formula": "YNi", "space_group": "Pnma", "share_of_atoms": 0.5, "formation_energy_eV_per_atom": -0.374, "structure_is_from": "the Materials Project"}, {"formula": "YPd", "space_group": "Cmcm", "share_of_atoms": 0.5, "formation_energy_eV_per_atom": -0.921, "structure_is_from": "the Materials Project"}], "energy_above_that_mixture_meV_per_atom": 20}, "notes_on_the_results": {"notes": ["Another structure of this formula, one from OQMD in space group P2_1/m, lies 8 meV per atom below the crystal. That structure has a formation energy of −0.636 eV per atom and 21.2 Å³ per atom, and is listed with 8 atoms in its primitive cell. On its own mesh of k-points, that structure's gap is zero in r²SCAN.", "No lower state came from starting with parallel or opposed spins."]}, "run_times": {"relaxation_and_ground_state": ["The learned potential PET-OMat, first guess at the structure, which DFT may not use (8 atoms): 9 s on 4 vCPUs (AMD EPYC).", "r²SCAN single point, 9 runs (8 atoms): from 21 s (48 k-points, spin-polarised) to 71 s (480 k-points) on 4 vCPUs (Intel Xeon), summing to 5.9 min.", "r²SCAN single point, 2 runs (16 atoms, 100 k-points, spin-polarised, light settings): 32 to 33 s each on 16 vCPUs (Intel Xeon).", "r²SCAN relaxation (8 atoms, 240 k-points, 5 steps): 24 s on 16 vCPUs (Intel Xeon).", "r²SCAN single point with band energies (8 atoms, 280 k-points, bands at 246 k-points): 11 s on 16 vCPUs (AMD EPYC).", "Together these used 51 vCPU-minutes."]}}